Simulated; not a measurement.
{"material": "amorphous Zr₀.₇La₀.₃O₁.₈₅ on 4H-SiC", "family": "amorphous insulators on GaN and silicon carbide", "design": {"channel": "4H-SiC", "host": "Zr", "guest": "La", "share": 0.3, "nitrogen": 0}, "what": "one cell of amorphous Zr₀.₇La₀.₃O₁.₈₅", "formula": "La10Zr24O63", "method": "Quenched from the melt with the learned potential PET-MAD, which also gave the vibrations, and relaxed with its cell in r²SCAN (our DFT code). The gap with vibrations is from one snapshot, so its difference from the gap at rest is noisy. A gap is at Γ. It passes over one filled level for every 20 anions, and up to as many empty ones that are spread over fewer than ten atoms. The optical permittivity is from r²SCAN in VASP.", "check_against_measurements": {"summary": "Barriers for holes were compared with 18 photoemission values from three groups, mostly of simple oxides on GaN. A change of insulator within one group's values was 0.63 eV off, against 1.03 eV for predicting no change, but among the metal oxides alone it was hardly better than predicting no change. Barriers for electrons failed the same check (1.6 eV off, no better than no change), and oxynitrides, the interface's own dipole and the other properties are unchecked.", "properties": {"barrier for holes": {"bar": "missed, with an error in a change of 0.63 eV, where 0.5 was allowed and predicting no change gives 1.03", "least_change_taken_as_resolved": "0.65 eV"}}, "failed": {"barrier for electrons": "an error in a change of 1.63 eV, against a bar of 0.50 and 1.60 for predicting no change"}}, "known_limit": "Against 12 measured cases on GaN and SiC, ten of this method's conduction edges were within about 0.8 eV, as often high as low. MgO's was about 3 eV too low, and that of an oxide of Al and Ti 1.5 eV too high. So a change in the barrier for electrons between insulators was no better than predicting none.", "caveats": ["By our own rule, a cell is partly crystallised if its cations' strongest Bragg peak is over half a perfect crystal's. Glassy ones have 0.15 to 0.4 of it, and some lie between.", "The hybrid's gaps of these glasses can miss those of real films by about 2 eV either way. Silica's is 9.9 eV against a measured 8.9 (Afanas'ev and Stesmans, 2000), and MgO's barriers on GaN are 2.3 eV for holes and 0.1 for electrons, against a measured 1.2 and 2.8 (Supardan and colleagues, 2019)."], "quench_ps": 14.1, "partly_crystallised": false, "density_g_cm3": 5.371, "optical_permittivity_zz": 4.262, "gap_ev": {"r2scan": 4.23, "hse06": 5.256, "dielectric_dependent_pbe0": 5.874, "dielectric_dependent_pbe0_with_vibrations": 5.694}, "cations": {"La": {"anions_around": 7.1, "median_bond_angstrom": 2.479}, "Zr": {"anions_around": 6.167, "median_bond_angstrom": 2.112}}, "largest_force_left_ev_angstrom": 0.032, "structure_from_learned_potential": {"lattice_angstrom": [[11.238, 0.0, 0.0], [0.0, 11.238, 0.0], [0.0, 0.0, 11.238]], "sites_fractional": [["O", 0.5106, 0.8417, 0.3127], ["La", 0.1816, 0.8336, 0.7617], ["O", 0.452, 0.6033, 0.8767], ["O", 0.7159, 0.4892, 0.8847], ["Zr", 0.9477, 0.0803, 0.6969], ["O", 0.8163, 0.2696, 0.0632], ["O", 0.5249, 0.0926, 0.8128], ["Zr", 0.6769, 0.1399, 0.3495], ["O", 0.8496, 0.1649, 0.5651], ["O", 0.7666, 0.8455, 0.0995], ["O", 0.3956, 0.1326, 0.0085], ["O", 0.3051, 0.3541, 0.3041], ["O", 0.972, 0.7184, 0.1752], ["O", 0.8572, 0.4973, 0.1713], ["La", 0.3223, 0.7904, 0.1999], ["Zr", 0.4124, 0.2382, 0.8325], ["O", 0.3173, 0.9289, 0.8749], ["O", 0.2571, 0.282, 0.5139], ["Zr", 0.2451, 0.1375, 0.6231], ["O", 0.1293, 0.1697, 0.1893], ["O", 0.6094, 0.5433, 0.0991], ["O", 0.5797, 0.0319, 0.4797], ["Zr", 0.1416, 0.4265, 0.5239], ["Zr", 0.2079, 0.1975, 0.3453], ["Zr", 0.3764, 0.4812, 0.2192], ["O", 0.613, 0.854, 0.8517], ["O", 0.2484, 0.5958, 0.1321], ["O", 0.4756, 0.8622, 0.0808], ["O", 0.8363, 0.7084, 0.6857], ["O", 0.6325, 0.0424, 0.0297], ["O", 0.4628, 0.403, 0.765], ["O", 0.167, 0.8297, 0.0418], ["Zr", 0.6939, 0.4526, 0.2461], ["La", 0.7887, 0.6433, 0.0498], ["O", 0.4169, 0.2022, 0.6506], ["O", 0.0552, 0.3184, 0.3923], ["Zr", 0.1154, 0.3071, 0.8395], ["O", 0.9611, 0.4483, 0.5606], ["O", 0.1284, 0.0888, 0.4766], ["Zr", 0.3095, 0.5291, 0.7741], ["Zr", 0.6172, 0.9181, 0.1828], ["O", 0.0731, 0.2118, 0.6833], ["O", 0.0006, 0.9355, 0.6064], ["O", 0.4482, 0.7775, 0.5254], ["O", 0.3819, 0.6368, 0.3367], ["Zr", 0.8884, 0.3055, 0.463], ["Zr", 0.4242, 0.9471, 0.4514], ["O", 0.0702, 0.9416, 0.2792], ["O", 0.6511, 0.2593, 0.4825], ["O", 0.9488, 0.3944, 0.8534], ["Zr", 0.7925, 0.3188, 0.9029], ["La", 0.5578, 0.7106, 0.7014], ["Zr", 0.5406, 0.2007, 0.0916], ["O", 0.264, 0.8385, 0.3927], ["O", 0.8118, 0.1647, 0.8122], ["Zr", 0.4853, 0.9564, 0.9225], ["O", 0.1721, 0.6305, 0.865], ["La", 0.9695, 0.5717, 0.7503], ["Zr", 0.1045, 0.9085, 0.4525], ["O", 0.448, 0.3756, 0.0859], ["La", 0.6466, 0.1237, 0.6517], ["O", 0.7118, 0.6475, 0.2965], ["Zr", 0.9529, 0.1908, 0.1492], ["La", 0.4718, 0.38, 0.5196], ["O", 0.5479, 0.0777, 0.2358], ["Zr", 0.5437, 0.4709, 0.9479], ["La", 0.1757, 0.0488, 0.9999], ["O", 0.8542, 0.2006, 0.3082], ["La", 0.8004, 0.9627, 0.9199], ["Zr", 0.8297, 0.8354, 0.5729], ["Zr", 0.2874, 0.6805, 0.5083], ["O", 0.3104, 0.5069, 0.5777], ["O", 0.0173, 0.9912, 0.8444], ["O", 0.953, 0.6769, 0.9322], ["O", 0.6355, 0.2799, 0.2291], ["Zr", 0.5683, 0.6709, 0.4037], ["O", 0.1432, 0.4488, 0.7122], ["O", 0.5594, 0.5655, 0.5523], ["Zr", 0.1055, 0.672, 0.0324], ["O", 0.5313, 0.479, 0.3292], ["O", 0.757, 0.9725, 0.3001], ["O", 0.5959, 0.2852, 0.932], ["O", 0.1375, 0.7568, 0.5714], ["La", 0.9379, 0.593, 0.3491], ["O", 0.9313, 0.8104, 0.4118], ["O", 0.2739, 0.3758, 0.89], ["O", 0.2446, 0.16, 0.8109], ["O", 0.6757, 0.7786, 0.5156], ["O", 0.7857, 0.9654, 0.6929], ["O", 0.0511, 0.218, 0.9807], ["O", 0.2979, 0.9686, 0.5973], ["Zr", 0.9108, 0.8854, 0.2325], ["O", 0.3382, 0.077, 0.3595], ["O", 0.7948, 0.4402, 0.3941], ["O", 0.3316, 0.6964, 0.6966], ["O", 0.9274, 0.0256, 0.1011], ["O", 0.1432, 0.5706, 0.4217]]}, "structure_after_r2scan": {"lattice_angstrom": [[10.704, 0.226, 0.11], [0.226, 11.545, -0.004], [0.11, -0.004, 11.48]], "sites_fractional": [["O", 0.5278, 0.8351, 0.31], ["La", 0.1637, 0.8259, 0.7324], ["O", 0.4462, 0.5983, 0.8768], ["O", 0.7129, 0.4745, 0.8866], ["Zr", 0.9516, 0.0815, 0.6929], ["O", 0.8004, 0.2823, 0.0823], ["O", 0.5271, 0.0838, 0.8112], ["Zr", 0.668, 0.1368, 0.3447], ["O", 0.8513, 0.1633, 0.568], ["O", 0.7708, 0.8466, 0.0932], ["O", 0.3808, 0.1205, 0.0059], ["O", 0.3222, 0.37, 0.3157], ["O", 0.9768, 0.7117, 0.1799], ["O", 0.8633, 0.4916, 0.1754], ["La", 0.3163, 0.7932, 0.1993], ["Zr", 0.4148, 0.2359, 0.8311], ["O", 0.3121, 0.9149, 0.8616], ["O", 0.2448, 0.2998, 0.526], ["Zr", 0.2628, 0.1419, 0.61], ["O", 0.1255, 0.1846, 0.2099], ["O", 0.5963, 0.5169, 0.1088], ["O", 0.6084, 0.0226, 0.4744], ["Zr", 0.1175, 0.432, 0.5484], ["Zr", 0.2112, 0.2255, 0.3576], ["Zr", 0.3961, 0.485, 0.2128], ["O", 0.613, 0.8447, 0.8501], ["O", 0.2564, 0.595, 0.1314], ["O", 0.4687, 0.8676, 0.0787], ["O", 0.953, 0.7302, 0.6775], ["O", 0.6284, 0.0427, 0.0303], ["O", 0.4648, 0.4012, 0.7789], ["O", 0.1601, 0.8214, 0.0423], ["Zr", 0.7095, 0.4133, 0.237], ["La", 0.7698, 0.6425, 0.0747], ["O", 0.4324, 0.216, 0.6519], ["O", 0.0459, 0.334, 0.4069], ["Zr", 0.1113, 0.2962, 0.84], ["O", 0.9243, 0.436, 0.5847], ["O", 0.1317, 0.102, 0.4653], ["Zr", 0.2981, 0.5237, 0.7789], ["Zr", 0.6141, 0.9217, 0.1782], ["O", 0.0735, 0.2093, 0.6828], ["O", 0.0195, 0.9461, 0.5967], ["O", 0.4584, 0.7878, 0.5179], ["O", 0.3799, 0.6445, 0.3373], ["Zr", 0.8671, 0.3102, 0.4709], ["Zr", 0.4344, 0.9557, 0.4464], ["O", 0.0811, 0.937, 0.2575], ["O", 0.6562, 0.2597, 0.4782], ["O", 0.9396, 0.3772, 0.8652], ["Zr", 0.7854, 0.3013, 0.9148], ["La", 0.5404, 0.7133, 0.6995], ["Zr", 0.5203, 0.1914, 0.0923], ["O", 0.2891, 0.9195, 0.3502], ["O", 0.8119, 0.154, 0.8173], ["Zr", 0.4783, 0.953, 0.9177], ["O", 0.1688, 0.6336, 0.8648], ["La", 0.9226, 0.5542, 0.7726], ["Zr", 0.1152, 0.9299, 0.4319], ["O", 0.4284, 0.3661, 0.0797], ["La", 0.645, 0.1193, 0.6449], ["O", 0.7284, 0.6752, 0.2888], ["Zr", 0.9534, 0.1846, 0.1485], ["La", 0.4629, 0.3748, 0.4996], ["O", 0.5253, 0.0701, 0.24], ["Zr", 0.5321, 0.4611, 0.9455], ["La", 0.1665, 0.0273, 0.9859], ["O", 0.8402, 0.2226, 0.305], ["La", 0.802, 0.9552, 0.914], ["Zr", 0.857, 0.8316, 0.5751], ["Zr", 0.3056, 0.6547, 0.5078], ["O", 0.2967, 0.4965, 0.5965], ["O", 0.0204, 0.9811, 0.8358], ["O", 0.9346, 0.6584, 0.9476], ["O", 0.6012, 0.2692, 0.2346], ["Zr", 0.5809, 0.6741, 0.402], ["O", 0.1182, 0.4508, 0.7309], ["O", 0.5145, 0.5739, 0.541], ["Zr", 0.1065, 0.6658, 0.0305], ["O", 0.5497, 0.4886, 0.325], ["O", 0.7629, 0.9888, 0.2778], ["O", 0.5872, 0.274, 0.9361], ["O", 0.1825, 0.7875, 0.5209], ["La", 0.9301, 0.595, 0.3468], ["O", 0.9348, 0.8325, 0.4058], ["O", 0.2664, 0.3701, 0.8888], ["O", 0.2511, 0.1569, 0.8025], ["O", 0.712, 0.7297, 0.5404], ["O", 0.7918, 0.9567, 0.6884], ["O", 0.0457, 0.2084, 0.9843], ["O", 0.3186, 0.9763, 0.5956], ["Zr", 0.9169, 0.8813, 0.2227], ["O", 0.3682, 0.1363, 0.4309], ["O", 0.7836, 0.4495, 0.3919], ["O", 0.3265, 0.6875, 0.6898], ["O", 0.9358, 0.0242, 0.0925], ["O", 0.1306, 0.5729, 0.4506]]}, "run_times": ["r²SCAN and HSE06 on the channel's crystal in our DFT code (8 atoms): 8 s on 16 vCPUs (Intel Xeon).", "melt, quench and vibrations of the glass with PET-MAD, 6 runs (97 atoms): 1,274 to 2,112 s each on 4 vCPUs (AMD EPYC, Intel Xeon).", "r²SCAN relaxation of the glass in our DFT code, 6 runs (97 atoms): 145 to 419 s each on 16 vCPUs (AMD EPYC).", "levels of the glass in our DFT code, once with HSE06 and twice with dielectric-dependent PBE0, 6 runs (97 atoms): 240 to 477 s each on 16 vCPUs (AMD EPYC, Intel Xeon).", "melt and quench of the insulator on the channel with PET-MAD, 10 runs (274 atoms): 1,024 to 1,807 s each on 16 vCPUs (AMD EPYC).", "r²SCAN relaxation of the stack in our DFT code, 10 runs (370 atoms): 224 to 749 s each on 16 vCPUs (AMD EPYC, Intel Xeon)."]}